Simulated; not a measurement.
{"formula": "Ta3Nb4Au2", "space_group": "C2/m", "property": "orbital make-up of the electronic states", "method": {"name": "r²SCAN, with Löwdin's projections of the states", "program": "our DFT code", "known_error": "In our tests on 61 crystals, our DFT code and VASP agreed within 0.05 eV on a centre and 1 point on a share nine times in ten, but another choice of orbitals often changes a share by 10 to 60% of itself, and typically moves a centre by 0.1 eV, or by 0.3 for an early metal's d and 0.7 for a metal's p."}, "notes": ["Our DFT code projects the states on free atoms' orbitals, made orthogonal by Löwdin's method, and our own script averages over energy, so counts and shares are approximate.", "A shell's centre is the mean energy of the middle 80% of its filled states, over all its element's atoms, and its marks are the means around their 10% and 90% points. Its count includes its share of the bonds, so a formally empty shell has one too.", "Energies are from the Fermi level, and states are counted down to −12 eV, or −17 for Ta 5d and Nb 4d. A shell may have gaps between its marks, so its centre is a mean and needn't be a level. Weight in a distant band can pull a mark far out, and the centre too.", "Densities of states are of both spins, and are converged to about 5%, except beside narrow peaks and in dips. Those at the Fermi level are averaged over about 0.1 eV, so beside a steep edge they take in its tail.", "The rest of the states lies in shells that aren't named, such as most elements' outer s, or in no orbital, as between the atoms. Most metals' empty p shells aren't projected on, so their neighbours' counts and shares take in part of that weight.", "These states are calculated without spin–orbit coupling, which would split Au 5d and Ta 5d."], "structure": {"cell": {"a": 10.061, "b": 3.503, "c": 9.582, "beta": 108.28}, "sites": [["Ta", "2a", 0, 0, 0], ["Ta", "4i", 0.3389, 0, 0.4499], ["Nb", "4i", 0.0036, 0, 0.6689], ["Nb", "4i", 0.339, 0, 0.1042], ["Au", "4i", 0.3268, 0, 0.7729]], "relaxed_in": "r²SCAN", "starting_structure": "a calculated one from the Alexandria database"}, "values": {"filled_shells": {"Ta 5d": {"electrons_per_atom": 4.0, "centre_eV": -2.02, "lower_mark_eV": -5.1, "upper_mark_eV": -0.4}, "Nb 4d": {"electrons_per_atom": 4.3, "centre_eV": -1.99, "lower_mark_eV": -4.9, "upper_mark_eV": -0.5}, "Au 5d": {"electrons_per_atom": 9.4, "centre_eV": -5.62, "lower_mark_eV": -6.2, "upper_mark_eV": -3.7}}, "states_at_the_fermi_level_per_eV_per_atom": 0.85, "mean_states_per_eV_per_atom_in_ranges_from_the_fermi_level": {"−1.5 to 0 eV": 0.99, "−0.3 to 0 eV": 0.86, "0 to 0.3 eV": 0.9, "0 to 1.5 eV": 0.74}, "shares_at_the_fermi_level_percent": {"Nb 4d": 45, "Ta 5d": 36, "Au 5d": 5, "the rest": 14}, "states_at_the_fermi_level_per_eV_per_atom_of_its_element": {"Ta 5d": 0.91, "Nb 4d": 0.85, "Au 5d": 0.19}}, "ground_state": {"method": "r²SCAN", "program": "our DFT code", "energy_above_hull_meV_per_atom": 94, "magnetic_order": "none"}, "notes_on_the_results": {"notes": ["Within 1.5 eV of the Fermi level the density of states, per eV and atom and averaged over about 0.1 eV, is highest (1.39) at the lower end of that range. Within 1.5 eV of the Fermi level it is lowest (0.54) at +1.25 eV."]}, "run_times": {"this_property": ["Our DFT code, r²SCAN single point with density of states (9 atoms, 11×11×11 k-mesh, 20×20×20 k-mesh for the density of states): 94 s on 16 vCPUs (AMD EPYC)."]}}